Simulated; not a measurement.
{"what": "The passage of one Na atom through monolayer h-BN with no defect, at 2% biaxial tension.", "series": ["Metals through monolayer h-BN with no defect, at 2% biaxial tension (the metal changes)", "Na through monolayer h-BN with no defect, under biaxial tension (the strain changes)"], "method": "Plane-wave PAW DFT in our DFT code, with a smooth cutoff about 510 eV, Gaussian smearing of 0.01 eV, a dipole correction and a search for lower electronic states at each minimum and top. Structures, and every value that names no other method, are from r²SCAN+rVV10 on Γ alone, at its own lattice constant. The values of HSE06+rVV10, rev-vdW-DF2, RPBE are single points at those structures, and not their own minima or saddles. HSE06's rVV10 has our DFT code's own fitted damping. RPBE has no dispersion. The periodic cell is neutral, with one guest, and the sheet free-standing, with no substrate, metal film or field. Energies are static, with no zero-point or thermal terms, and with collinear spin and no spin–orbit coupling.", "search": "The learned potential PET-MAD-S 1.6 proposed the structures: it dropped the atom on up to ten spots of each face (or of one, where they're alike) and put it at 16 random places in the sheet, all within 2.3 Å of the cell's middle, and relaxed 11 ways through, of which 2 had their minima relaxed in DFT. The minima and tops given here were then relaxed in r²SCAN+rVV10, with every atom free and the cell fixed, the tops by a climbing elastic band. The atom was also dropped on any of the usual sites that those lacked in r²SCAN+rVV10 itself. The path is the lowest over all those hops, which may be joined through copies by symmetry. Hops that looked far lower than the highest weren't climbed. No path was tried on which the atom stays behind in place of one of the sheet's, so a lower route may exist.", "lab_check": "The barriers are unchecked, as we found no measured one for a metal's passage through a known opening. Against related measurements, mostly on supported sheets or bulk crystals, r²SCAN+rVV10 missed two of our marks. Taking a top under the free atom's energy plus 0.3 eV as passable, it gave 4 of 5 reported outcomes (3 of them inferred with DFT's help), but not the only one that was blocked, Au at bilayer silica. For K on graphene it gave a binding 46% (0.46 eV) stronger, and a height just over 7% lower, than those on graphite, against marks of 25% and 7%. It met our marks on 6 bond lengths in graphene's holes (1.2% off on average; 4 are EXAFS fits of N-doped carbon powders) and on adatoms' sites and magnetism (5 of 6 right, but not Co's site).", "known_errors": "The search can miss a lower path or minimum. A second one, with other random starts and twice the effort, moved 5 of 58 random cases' barriers by over 0.1 eV: one down by 0.4 eV (53%), and four up by 8 to 14%. Another learned potential led DFT to a barrier over 0.1 eV lower in 2 of 27 (by 4 to 5%), and to such a deeper minimum in 1 of 28 (by 7% of its binding). Cells about twice as large moved 10 barriers by 0.05 eV on average (1.5% of their mean, but 45% of the smallest), and their binding energies by up to 7%, though the cases that depend most on the k-mesh weren't among them. In 4 cases VASP, on the same structures, differed by up to 0.02 eV in the barrier (at most 8%) and up to 0.13 eV in the binding energy (29% of that one).", "definitions": "A minimum counts if the guest has pulled none of the sheet's atoms from its place, or else only where no other was found. A landing is the lowest such one that an atom dropped from that side relaxed into, which can lie within the sheet, or at which the proposed paths stopped at over 0.5 Å from the middle on that side, if the way from there has the same top. A barrier is the path's top over that landing, so it leaves out the energy to get away again afterwards. The binding energy is the free atom's and the empty sheet's, less that of the deepest minimum that counts, which needn't lie on the path. A height is over the sheet's middle plane, as that lies about the atom. The solid metal is bcc Na.", "empty_sheet": {"cell": "B36N36", "unstrained_lattice_constant_A": 2.499, "faces_are_alike": true, "widest_straight_channel_radius_to_the_nuclei_A": 1.47, "buckling_A": 0.0, "cell_moment_muB": {"r²SCAN+rVV10": 0.0, "HSE06+rVV10": 0.0, "rev-vdW-DF2": 0.0, "RPBE": 0.0}, "highest_filled_and_lowest_empty_level_from_the_upper_vacuum_eV": {"r²SCAN+rVV10": [-6.12, -0.92], "HSE06+rVV10": [-6.66, -1.05]}}, "free_atom_moment_muB": {"r²SCAN+rVV10": 1.0, "HSE06+rVV10": 1.0, "rev-vdW-DF2": 1.0, "RPBE": 1.0}, "energies": {"barrier_from_above_eV": {"r²SCAN+rVV10": 9.12, "HSE06+rVV10": 9.47, "rev-vdW-DF2": 9.23, "RPBE": 9.08}, "binding_energy_eV": {"r²SCAN+rVV10": 0.14, "HSE06+rVV10": 0.14, "rev-vdW-DF2": 0.15, "RPBE": -0.02}, "top_over_the_free_atom_eV": {"r²SCAN+rVV10": 8.98, "HSE06+rVV10": 9.33, "rev-vdW-DF2": 9.07, "RPBE": 9.1}, "deepest_minimum_over_the_solid_metal_eV": {"r²SCAN+rVV10": 0.99}, "top_over_the_solid_metal_eV": {"r²SCAN+rVV10": 10.11}}, "agreement": {"barrier_from_above": "The 4 functionals span 0.39 eV (4% of r²SCAN+rVV10's value), and agree on the sign.", "binding_energy": "The 4 functionals span 0.17 eV (121% of r²SCAN+rVV10's value), and differ in sign.", "top_over_the_free_atom": "The 4 functionals span 0.35 eV (4% of r²SCAN+rVV10's value), and agree on the sign."}, "rates": {"about": "log₁₀ of the passages a second of an atom at the upper landing, by Arrhenius's law with an assumed, and not calculated, attempt frequency of 10¹³ per second. It leaves out getting away on the far side, and the atom's leaving by easier ways.", "at_100_C": {"r²SCAN+rVV10": -110.2, "HSE06+rVV10": -114.9, "rev-vdW-DF2": -111.7, "RPBE": -109.6, "spread_in_decades": 5.3}, "at_400_C": {"r²SCAN+rVV10": -55.3, "HSE06+rVV10": -57.9, "rev-vdW-DF2": -56.1, "RPBE": -55.0, "spread_in_decades": 2.9}}, "landing_from_above": {"height_A": 3.66, "nearest_neighbours_A": {"B": [3.85, 3.97, 4.05], "N": [3.86, 3.95]}, "guest_hirshfeld_moment_muB": 0.83, "guest_bader_charge_e": 0.11, "largest_move_of_a_sheet_atom_A": 0.01, "cell_moment_muB": {"r²SCAN+rVV10": 1.0, "HSE06+rVV10": 1.0, "rev-vdW-DF2": 1.0, "RPBE": 1.0}, "highest_filled_and_lowest_empty_level_from_the_upper_vacuum_eV": {"r²SCAN+rVV10": [-3.1, -1.89], "HSE06+rVV10": [-3.21, -1.83]}}, "top_of_the_path": {"height_A": 0.1, "nearest_neighbours_A": {"N": [2.04, 2.22, 2.44, 2.56], "B": [2.19, 2.2, 2.43, 2.64]}, "guest_hirshfeld_moment_muB": 0.1, "guest_bader_charge_e": 0.82, "sheet_bonds_opened": ["B–N from 1.47 to 3.65 Å", "B–N from 1.47 to 3.57 Å"], "largest_move_of_a_sheet_atom_A": 2.06, "cell_moment_muB": {"r²SCAN+rVV10": 1.0, "HSE06+rVV10": 1.0, "rev-vdW-DF2": 1.0, "RPBE": 1.0}, "highest_filled_and_lowest_empty_level_from_the_upper_vacuum_eV": {"r²SCAN+rVV10": [-4.62, -2.28], "HSE06+rVV10": [-5.13, -2.11]}, "energy_of_bending_the_sheet_alone_eV": 11.33}, "path": {"about": "From above to below, in r²SCAN+rVV10. Energies count from the landing from above, and the images' include the smearing's entropy.", "steps": [{"minimum_eV": 0.0, "height_A": 3.66, "nearest_neighbours_A": {"B": [3.85, 3.97, 4.05], "N": [3.86, 3.95]}}, {"hop": "climbed", "top_eV": 9.12, "images_height_A": [3.66, 2.8, 2.02, 1.51, 0.1, -1.98, -2.38, -3.34, -3.66], "images_eV": [0.0, 0.11, 3.43, 7.4, 9.12, 6.35, 0.61, 0.01, 0.0], "images_cell_moment_muB": [1.0, 1.0, 1.0, 1.0, 1.0, 1.0, 1.0, 1.0, 1.0]}, {"minimum_eV": 0.0, "height_A": -3.66, "nearest_neighbours_A": {"B": [3.85, 3.97, 4.05], "N": [3.86, 3.95]}}], "higher_paths_tops_eV": [9.28]}, "structures": {"about": "Cartesian positions in Å, from r²SCAN+rVV10, of the guest and of 24 of the sheet's atoms about its way.", "cell": [[15.296, 0.0, 0.0], [-7.648, 13.247, 0.0], [0.0, 0.0, 14.0]], "empty": ["B 0.00 1.47 0.00", "N 1.27 0.74 0.00", "B -1.27 3.68 0.00", "N 0.00 2.94 0.00", "B 2.55 -2.94 0.00", "B 1.27 -0.74 0.00", "N 2.55 -1.47 0.00", "B 2.55 1.47 0.00", "N 3.82 0.74 0.00", "B 1.27 3.68 0.00", "N 2.55 2.94 0.00", "B 3.82 -0.74 0.00", "N -3.82 0.74 0.00", "B -2.55 -2.94 0.00", "N -1.27 -3.68 0.00", "B -3.82 -0.74 0.00", "N -2.55 -1.47 0.00", "B -2.55 1.47 0.00", "N -1.27 0.74 0.00", "N -2.55 2.94 0.00", "B 0.00 -2.94 0.00", "N 1.27 -3.68 0.00", "B -1.27 -0.74 0.00", "N 0.00 -1.47 0.00"], "landing_from_above": ["Na -0.13 0.29 3.65", "B 0.00 1.47 -0.01", "N 1.27 0.74 -0.01", "B -1.28 3.68 0.00", "N 0.00 2.94 -0.01", "B 2.55 -2.94 0.00", "B 1.28 -0.74 -0.01", "N 2.55 -1.47 0.00", "B 2.55 1.47 0.00", "N 3.82 0.74 0.00", "B 1.28 3.68 0.00", "N 2.55 2.94 0.00", "B 3.82 -0.74 0.00", "N -3.82 0.74 0.00", "B -2.55 -2.94 0.00", "N -1.27 -3.68 0.00", "B -3.82 -0.74 0.00", "N -2.55 -1.47 0.00", "B -2.55 1.47 0.00", "N -1.27 0.74 -0.01", "N -2.55 2.94 0.00", "B 0.00 -2.94 0.00", "N 1.27 -3.68 0.00", "B -1.28 -0.74 -0.01", "N 0.00 -1.47 -0.01"], "top_of_the_path": ["Na -0.32 0.66 0.35", "B -0.78 2.34 1.67", "N 1.47 0.63 -0.64", "B -1.37 3.81 0.30", "N -0.08 3.16 0.83", "B 2.60 -2.99 -0.27", "B 1.41 -0.77 -0.59", "N 2.63 -1.55 -0.36", "B 2.57 1.37 -0.22", "N 3.89 0.69 -0.12", "B 1.30 3.69 0.35", "N 2.51 2.89 0.12", "B 3.88 -0.78 -0.22", "N -3.79 0.74 0.34", "B -2.54 -3.02 -0.12", "N -1.25 -3.74 -0.20", "B -3.77 -0.73 0.08", "N -2.54 -1.55 -0.19", "B -2.71 1.66 0.83", "N -1.72 1.45 1.88", "N -2.61 3.04 0.24", "B 0.04 -3.02 -0.32", "N 1.31 -3.73 -0.25", "B -1.29 -1.04 -0.65", "N 0.04 -1.57 -0.56"]}, "run_times": ["relaxation with r²SCAN+rVV10 in our DFT code (2 atoms): 4 s on 8 vCPUs (AMD EPYC).", "starting structures, relaxed by the learned potential PET-MAD-S 1.6 (72 atoms): 57 s on 4 vCPUs (AMD EPYC).", "r²SCAN+rVV10 relaxations in our DFT code, with searches for lower electronic states, 7 runs (72 to 73 atoms): 24 to 134 s each on 16 vCPUs (AMD EPYC, Intel Xeon).", "a search for resting places and paths, by the learned potential PET-MAD-S 1.6 (73 atoms): 827 s on 8 vCPUs (AMD EPYC).", "r²SCAN+rVV10 climbing elastic band in our DFT code, with a search for lower electronic states at its top, 2 runs (73 atoms): 616 to 720 s each on 16 vCPUs (AMD EPYC).", "single points in our DFT code, with searches for lower electronic states, by r²SCAN+rVV10, rev-vdW-DF2, RPBE, 4 runs (1 to 73 atoms): 56 to 153 s each on 16 vCPUs (AMD EPYC, AMD EPYC 9755).", "HSE06+rVV10 single point in our DFT code, started from r²SCAN+rVV10's, with searches for lower electronic states, 2 runs (73 atoms): 16 to 19 s each on one H100.", "single points in our DFT code, with searches for lower electronic states, by r²SCAN+rVV10 (72 atoms): 72 s on 16 vCPUs (AMD EPYC 9755).", "HSE06+rVV10 single point in our DFT code, started from r²SCAN+rVV10's, with searches for lower electronic states, 2 runs (1 to 72 atoms): 15 to 16 s each on one H200.", "r²SCAN+rVV10 relaxation of the solid metal in our DFT code (1 atoms): 18 s on 8 vCPUs (AMD EPYC)."]}